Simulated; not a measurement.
{"formula": "C17H15ClO", "space_group": "P-1", "property": "band gap", "method": {"name": "HSE06, without phonons or spin–orbit coupling, but for the values that name the coupling", "program": "dft", "known_error": ""}, "notes": ["Coordinates of k are in the reciprocal axes of the conventional cell."], "values": {"band_gap_eV": 2.87, "gap_type": "indirect, but nearly direct", "valence_top_at": "zone-boundary point k = (0, 0.5, 0)", "conduction_bottom_at": "zone-boundary point k = (−0.5, 0.5, 0.5)", "least_direct_gap_eV": 2.89, "least_direct_gap_at": "zone-boundary point k = (−0.5, 0.5, 0.5)", "band_gap_with_spin_orbit_eV": 2.87}, "structure": {"cell": {"a": 5.825, "b": 7.41, "c": 15.331, "alpha": 99.82, "beta": 99.15, "gamma": 96.08}, "sites": [["C", "2i", 0.0007, 0.1815, 0.1292], ["C", "2i", 0.0348, 0.2194, 0.0395], ["C", "2i", 0.0391, 0.8931, 0.7028], ["C", "2i", 0.1536, 0.7332, 0.1069], ["C", "2i", 0.1682, 0.7423, 0.0208], ["C", "2i", 0.1792, 0.1782, 0.2827], ["C", "2i", 0.1722, 0.4619, 0.6196], ["C", "2i", 0.1974, 0.2133, 0.198], ["C", "2i", 0.2168, 0.8888, 0.854], ["C", "2i", 0.2369, 0.9283, 0.77], ["C", "2i", 0.3012, 0.7176, 0.264], ["C", "2i", 0.3101, 0.4328, 0.7798], ["C", "2i", 0.3307, 0.6871, 0.1738], ["C", "2i", 0.3416, 0.4043, 0.6902], ["C", "2i", 0.4278, 0.7156, 0.4281], ["C", "2i", 0.4625, 0.6763, 0.3323], ["C", "2i", 0.4687, 0.3872, 0.8471], ["H", "2i", -0.0091, 0.7646, 0.1287], ["H", "2i", 0.0209, 0.5071, 0.6463], ["H", "2i", 0.1105, 0.3501, 0.5613], ["H", "2i", 0.1474, 0.7767, 0.2808], ["H", "2i", 0.1579, 0.4941, 0.7966], ["H", "2i", 0.2552, 0.5771, 0.5941], ["H", "2i", 0.3306, 0.2048, 0.3366], ["H", "2i", 0.3944, 0.5876, 0.4535], ["H", "2i", 0.3281, 0.7218, -0.0052], ["H", "2i", 0.3646, 0.2684, 0.1841], ["H", "2i", 0.3715, 0.9168, 0.9066], ["H", "2i", 0.4031, 0.987, 0.7568], ["H", "2i", 0.416, 0.203, 0.5278], ["H", "2i", 0.2796, 0.7918, 0.4348], ["H", "2i", 0.4378, 0.4098, 0.9158], ["O", "2i", 0.2312, 0.2199, 0.019], ["Cl", "2i", 0.0661, 0.939, 0.5971]], "relaxed_in": "r²SCAN+rVV10", "starting_structure": "a measured one from the Crystallography Open Database"}, "ground_state": {"method": "r²SCAN+rVV10", "program": "dft", "energy_above_hull_meV_per_atom": 170, "band_gap_eV": 2.19, "magnetic_order": "none"}, "notes_on_the_results": {"notes": ["Spin–orbit coupling doesn't change the gap in r²SCAN on this structure, and so is taken not to change HSE06's.", "The remaining notes are on the crystal's structure and ground state.", "Its volume ends 8% smaller than in the measured structure from which it began. The calculation leaves out thermal and zero-point expansion."]}, "run_times": {"this_property": ["HSE06 single point with band energies (68 atoms, 18 k-points, bands at 7 k-points): 1.7 min on 32 vCPUs (Intel Xeon).", "r²SCAN single point, 2 runs (68 atoms): 11 s (18 k-points) and 24 s (72 k-points) on 16 vCPUs (Intel Xeon).", "r²SCAN single point with band energies, 3 runs (68 atoms, 18 k-points): from 8 s (bands at 30 k-points) to 29 s (bands at 53 k-points) on 16 vCPUs, summing to 59 s.", "r²SCAN+SOC single point with band energies (68 atoms, 18 k-points, with a search for the band edges over many further k-points): 64 s on 16 vCPUs (Intel Xeon).", "Together these used 97 vCPU-minutes.", "Of these, the runs added for a study of the band edges with spin–orbit coupling (methods run: r²SCAN, r²SCAN+SOC) used 42 vCPU-minutes.", "A calculation may also rest on runs that weren't added for it."]}}